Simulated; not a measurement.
{"formula": "AgInS2", "space_group": "R-3m", "property": "effective masses", "method": {"name": "r²SCAN without spin–orbit coupling or phonons, as the bare bands' conductivity masses, averaged over each edge's carriers at 300 K", "program": "The DFT code and BoltzTraP2 26.3.1"}, "notes": ["A carrier's mass is the harmonic mean over directions.", "The distance to the next band is the least at one k-point, among the states within 0.1 eV of the edge.", "Coordinates of k are in the reciprocal axes of the conventional cell.", "The remaining notes are on the crystal's structure and ground state.", "The measured crystal that matches it was made under high pressure, and may be only metastable at normal pressure.", "A real form can lie above another if it is made at high pressure or temperature. DFT can also misrank two forms, as r²SCAN puts rutile above anatase, and hcp Co above bcc.", "r²SCAN puts Cu's and Ag's filled d levels too high, so such a compound's gap is typically 0.6 to 1.1 eV too narrow, and can close."], "caution": "Some of these results are doubtful; see the notes after them.", "structure": {"cell": {"a": 3.787, "c": 19.266}, "sites": [["Ag", "3a", 0, 0, 0], ["In", "3b", 0, 0, 0.5], ["S", "6c", 0, 0, 0.2442]], "relaxed_in": "r²SCAN", "starting_structure": "a calculated one from the Materials Project"}, "values": {"electron_mass_mₑ": 0.36, "electron_masses_by_direction_mₑ": {"in the ab plane": 0.33, "along c": 0.45}, "electron_density_of_states_mass_mₑ": 1.0, "effective_density_of_conduction_states_at_300_K_per_cm3": 2.6e+19, "conduction_bottom_at": "zone-boundary point k = (0, 0.5, 1)", "distance_to_the_next_conduction_band_eV": 3.04, "hole_mass_mₑ": 0.51, "hole_masses_by_direction_mₑ": {"in the ab plane": 0.64, "along c": 0.36}, "hole_density_of_states_mass_mₑ": 5.4, "effective_density_of_valence_states_at_300_K_per_cm3": 3.1e+20, "valence_top_at": "near k = (0.17, 0.27, 0.21)", "distance_to_the_next_valence_band_eV": 0.08}, "ground_state": {"method": "r²SCAN", "program": "dft", "energy_above_hull_meV_per_atom": 44, "magnetic_order": "none"}, "notes_on_the_results": {"notes": ["The valence band comes within 0.02 eV of its top at a point near k = (0.21, 0.21, 0) too.", "HSE06 puts the valence top at zone-boundary point k = (0, 0.5, 1), so the holes' masses may differ from these.", "The gap of these bands, 0.40 eV, is well under HSE06's with spin–orbit coupling, 0.91, so their edges may be other states than the real ones, or have other shapes.", "The remaining notes are on the crystal's structure and ground state.", "The crystal lies 44 meV per atom above another structure of this formula, a measured one (COD 1509402) in space group I-42d."], "on_the_method": {"known_error": "These bands' gap is far from HSE06's, which our tests don't cover, and a light band's mass can then be off by a factor of two or more."}}, "run_times": {"this_property": ["r²SCAN single point with band energies, 6 runs (4 atoms, 256 k-points): from 3 s (bands at 1 k-point) to 11 s (bands at 320 k-points) on 4 vCPUs, summing to 44 s.", "BoltzTraP2, band interpolation and Boltzmann transport (4 atoms, 3 bands, 609 irreducible k-points): 11 s on 4 vCPUs (AMD EPYC).", "Together these used 3.7 vCPU-minutes."]}}